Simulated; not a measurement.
{"formula": "Ca3Pt8Bi", "space_group": "R3m", "property": "Bader charges", "method": {"name": "r²SCAN, with Bader's analysis of the density", "program": "our DFT code", "known_error": "In our tests on over 100 crystals, our DFT code's and VASP's mean charges of an element differed by 0.01 e in the median, and by about 0.3 e at most, in perchlorates, where our DFT code's match a calculation with all the electrons."}, "notes": ["Sites are numbered by element in the order of the structure's list, and are given only where an element's atoms differ by 0.05 e or more.", "A Bader charge is not an oxidation state: in a salt it's usually smaller, and in an alloy it also counts how the atoms share the space.", "Our own script averages the atoms' charges, and gives any maximum of the density on a bond between two like atoms of a non-metal or metalloid to those atoms.", "Electrons between the atoms, as in an electride, count as an atom's unless the density has a maximum there.", "The values leave out spin–orbit coupling."], "structure": {"cell": {"a": 5.423, "c": 26.603}, "sites": [["Ca", "3a", 0, 0, 0], ["Ca", "3a", 0, 0, 0.1278], ["Ca", "3a", 0, 0, 0.5079], ["Pt", "3a", 0, 0, 0.3133], ["Pt", "3a", 0, 0, 0.8144], ["Pt", "9b", 0.1652, 0.8348, 0.3995], ["Pt", "9b", 0.1666, 0.8334, 0.8963], ["Bi", "3a", 0, 0, 0.6382]], "relaxed_in": "r²SCAN", "starting_structure": "a calculated one from the Alexandria database"}, "values": {"mean_charges_e": {"Ca": 1.43, "Pt": -0.61, "Bi": 0.58}, "charges_of_unlike_sites_e": {"Pt1": -0.58, "Pt2": -0.61, "Pt3": -0.64, "Pt4": -0.58}, "mean_basin_volumes_Å3": {"Ca": 12.6, "Pt": 20.7, "Bi": 22.4}}, "ground_state": {"method": "r²SCAN", "program": "our DFT code", "energy_above_hull_meV_per_atom": 35, "magnetic_order": "none"}, "run_times": {"this_property": ["Our DFT code, r²SCAN single point with Bader charges (12 atoms, 500 k-points): 54 s on 4 vCPUs (AMD EPYC)."]}}